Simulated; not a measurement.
{"material": "amorphous Ta₆₈Hf₁₈Y₁₄ oxide", "nominal_atomic_percent": {"Hf": 5.5, "O": 69.42, "Ta": 20.8, "Y": 4.28}, "how_its_cells_were_made": "The learned potential PET-MAD-S 1.6 cooled 6 melts of about 100 atoms (starting temperature 4200 to 4500 K) at 93 to 99 K/ps, with its pressure corrected to DFT's, to 45% of their starting temperature, and then to 300 K in a few ps. VASP, in r²SCAN+rVV10 without spin, then relaxed each glass's atoms and volume at 0 K. Springs kept the hot anions from pairing. So fast a quench leaves more disorder than a real glass has, and the composition may really crystallise or unmix.", "cell": "Number 4 of 6. One cell's values scatter about the glass's.", "atoms_in_the_cell": {"Hf": 6, "O": 68, "Ta": 20, "Y": 4}, "structure": {"method": "A learned potential's quench, last relaxed in r²SCAN+rVV10 by our DFT code.", "cubic_cell_side_angstrom": 11.13, "positions_angstrom": {"Hf": [[9.09, 6.44, 2.46], [0.92, 2.94, 6.2], [3.06, 9.74, 11.06], [7.47, 9.66, 7.73], [4.04, 0.99, 1.84], [2.54, 8.77, 8.26]], "O": [[7.52, 1.64, 4.49], [5.54, 0.31, 3.15], [10.05, 3.49, 6.36], [11.04, 7.03, 1.81], [9.79, 7.04, 4.62], [2.54, 10.88, 7.36], [3.83, 8.41, 6.81], [9.96, 1.26, 4.02], [1.4, 1.81, 4.69], [8.36, 6.95, 0.43], [1.19, 7.71, 4.98], [9.82, 6.79, 9.22], [7.3, 3.15, 7.48], [8.21, 5.43, 6.43], [8.46, 0.13, 6.73], [1.59, 6.93, 8.65], [11.13, 1.25, 6.98], [3.0, 5.72, 6.32], [10.25, 0.44, 9.34], [4.07, 7.04, 1.23], [10.06, 9.17, 11.04], [5.62, 8.66, 3.65], [7.62, 10.88, 1.04], [3.91, 7.09, 4.18], [3.0, 0.66, 0.03], [10.09, 3.7, 9.45], [0.12, 2.74, 2.28], [7.77, 1.48, 9.72], [6.94, 2.99, 1.96], [4.48, 2.53, 3.16], [6.11, 11.06, 8.07], [2.98, 2.95, 6.7], [9.2, 4.71, 3.81], [4.02, 10.12, 9.16], [4.69, 10.26, 1.19], [7.03, 7.85, 9.13], [2.05, 5.69, 2.84], [8.24, 9.91, 9.64], [5.12, 4.86, 7.95], [2.36, 0.53, 2.6], [4.2, 2.74, 0.63], [6.27, 8.26, 1.24], [4.81, 0.94, 5.93], [9.61, 1.93, 0.52], [0.76, 4.75, 5.09], [5.81, 3.64, 5.21], [1.16, 4.31, 7.84], [3.08, 4.25, 9.63], [7.12, 6.36, 2.83], [10.2, 9.85, 4.99], [4.26, 1.92, 8.92], [9.15, 8.51, 2.42], [3.41, 7.95, 10.05], [10.76, 6.39, 6.9], [1.49, 9.97, 9.68], [0.54, 5.36, 10.68], [1.65, 8.82, 1.08], [11.01, 10.73, 2.29], [7.72, 10.22, 3.71], [9.09, 8.56, 7.12], [6.45, 9.19, 6.11], [5.91, 6.44, 5.96], [1.62, 1.58, 9.03], [0.6, 9.27, 7.34], [1.32, 2.96, 0.13], [4.85, 5.08, 2.89], [5.81, 5.14, 0.24], [9.56, 4.62, 1.27]], "Ta": [[0.65, 1.21, 3.1], [2.12, 6.18, 4.61], [9.85, 5.25, 5.53], [6.46, 9.92, 2.21], [5.42, 3.92, 1.57], [8.72, 7.96, 10.12], [6.52, 4.57, 6.66], [10.77, 8.96, 1.62], [3.25, 4.46, 7.69], [0.24, 5.72, 8.79], [8.79, 0.02, 4.86], [5.32, 6.96, 2.64], [5.63, 1.83, 4.53], [10.63, 3.59, 0.11], [5.14, 8.01, 5.55], [10.57, 8.29, 6.03], [2.82, 2.42, 10.26], [0.74, 0.06, 8.3], [4.35, 0.43, 7.86], [8.76, 0.4, 10.69]], "Y": [[1.89, 6.59, 0.9], [8.93, 2.84, 2.74], [5.43, 7.09, 10.52], [9.13, 2.13, 7.97]]}}, "density": {"method": "The volume that VASP's r²SCAN+rVV10 gave after the learned potential's quench.", "known_error": "It was 4% from the measured density (root mean square) in 45 oxide glasses and dense films.", "g_per_cm3": 7.39}, "thermal_conductivity": {"method": "Calculated by the harmonic theory of Allen and Feldman, in r²SCAN+rVV10 without spin, by our plane-wave PAW DFT code. That relaxed the cell's atoms again at its volume, to 0.003 eV/Å, and found its force constants by perturbation theory, at 500 eV and Γ. They were interpolated to 4×4×4 wavevectors, with the long-ranged forces of the Born charges. A mode's diffusivity sums its couplings to the others by the heat flux, and we gave that sum's delta function a Gaussian's standard deviation of 1.1 meV, which is four spacings of the lower half of the modes. The modes have Bose–Einstein statistics, and the structure is frozen at every temperature. Anharmonicity, the long free paths of sound waves, any electrons' heat and a film's interfaces are left out.", "known_error": "It usually reads low, and it failed its check on films. For about 55 bulk oxide glasses at room temperature, it gave a median 0.8 of the measured value, and 0.65 to 1.1 for eight in ten. About a quarter of those were measured as diffusivities, which we multiplied by our own heat capacities. For 19 oxide and nitride films the median was 0.8 too, but that range was 0.5 to 1.6, and it predicted the changes between one laboratory's films no better than assuming none. In–Zn and In–Ga–Zn oxides read 0.45 to 0.75, and no oxide of Hf or Zr could be checked. Other temperatures are nearly unchecked, and the cold values can be much lower still, as Si₃N₄'s was at 100 K.", "cautions": ["Some of these results are doubtful; see the notes after them."], "at_300_k_w_per_m_k": 0.707, "along_x_y_and_z_at_300_k_w_per_m_k": [0.729, 0.707, 0.686], "by_temperature_w_per_m_k": {"100 K": 0.378, "150 K": 0.501, "200 K": 0.591, "250 K": 0.658, "300 K": 0.707, "400 K": 0.772, "500 K": 0.811, "600 K": 0.834}, "notes_on_the_results": {"cautions": ["In this cell, some interpolated modes away from Γ are imaginary, and are left out."]}}, "dielectric_response": {"method": "Perturbation theory in r²SCAN+rVV10 by our DFT code, on a shifted 2×2×2 mesh, with the ions' part from the harmonic modes at Γ. One soft mode can dominate that part in a cell.", "known_error": "These weren't themselves checked against measurements. In 356 oxide cells both constants were a median 2% above those of a method in VASP, whose static constant erred by about 25% against measured oxides. That one was 1.6 to 1.8 times too high for five of nine films with much La or Zr, and only 0.4 to 0.6 of the four highest measured constants, those of Nb₂O₅, SrTa₂O₆, LaLuO₃ and a bismuth borate.", "electronic_dielectric_constant": 4.11, "static_dielectric_constant": 19.3, "mean_born_charges_e": {"Hf": 5.25, "O": -2.45, "Ta": 5.92, "Y": 4.1}}, "run_times": ["r²SCAN+rVV10 relaxation, perturbation theory with a field and Allen–Feldman sums in our DFT code (98 atoms): 581 s on 16 vCPUs (AMD EPYC)."]}